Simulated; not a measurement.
{"series": "Selective deposition: a molecule's loss from a layer of aniline on amorphous MoO₃ with 4.1 OH per nm² (a model of molybdenum's native oxide), by each co-reactant", "what_changes": "the co-reactant", "about": "These values are gathered from the members' own records, and the series may have further members that aren't given here. A pair of members is compared in the methods that have both. The methods disagree on it if two put it in opposite orders, each by more than any stated margin, and it's otherwise too close to tell if one is within that margin. Signs are counted likewise. A percentage is null where the mean size is within the margin. Agreement between methods doesn't show that they're right.", "quantities": [{"quantity": "the energy of the fastest reaction's top, from the reactants, in eV", "methods_and_checks": ["Each member is the first loss from one small, full layer, of a molecule from its better-held half (or of the nearest pairs, for a disulfide). A molecule's going back as it came is left out of the losses by heat. Which sorts were searched depends on what lies near those molecules, such as a proton of the face's, so a difference between members may be their packings' doing. A lower path, or another reaction altogether, may exist. Plane-wave PAW DFT on slabs in the DFT code. Learned potentials proposed the structures, r²SCAN+rVV10 converged them, and any other method is a single point on those. Energies have no zero-point terms. The fastest of the searched reactions is taken for each member, by transition-state theory at 250 °C and 10 Pa, so its sort can change along the series. No rate can exceed the gas's collisions with a site. A star marks what is bound to the surface, and an amorphous face is one small patch, whose sites may not be typical. A product can fall back until its by-product leaves, or until a further step uses it up, which is assumed to take a second. An H atom that splits off an arriving molecule on a metal is assumed not to return. This method's transition states missed our check against measurements: r²SCAN+rVV10 put 18 of 19, mostly of small molecules on silicon and metals, lower against the gas than experiments do, and was off by 0.38 eV on average (76% of their mean size, or 3.7 decades in a rate at 250 °C), and rev-vdW-DF2 by 0.30 eV (59%). A second check judged r²SCAN+rVV10's mean errors by pass marks that we fixed beforehand. Its measurements are mostly of small molecules, and its desorptions mostly of weakly bound ones, near 200 K. The 55 free-energy barriers to desorption from metals were 22% off, mostly too high, which passes, but is no better than guessing one value for all (rev-vdW-DF2 was 30% off, mostly too low, and misses). Without Au and Ag r²SCAN+rVV10's error is 32%, which would miss. The 31 on bare oxides and graphite were 18% off, which passes (rev-vdW-DF2 was 29% off, and misses). The 20 prefactors of desorption were 1.5 decades off, mostly too high, which only just passes, but is no better than guessing one value for all. The 16 free-energy barriers to a first reaction on metals were 26% off, mostly too low, which misses (rev-vdW-DF2 was 26% off, mostly too low, and misses). The 14 free-energy barriers to a layer's decomposition on metals were 51% off, mostly too high, which misses, and is no better than guessing one value for all (rev-vdW-DF2 was 50% off, and misses). The worst was four times too high, in a perfect layer that left its fragments no free site, and 3 more layers gave no value. The 10 chances that a precursor reacts at a collision were 4.2 decades off, too high in 8, which misses, and is no better than guessing one value for all (rev-vdW-DF2 was 4.0 decades off, too high in 8, and misses). About half of those references are our estimates from the dose that saturates a face, whereas the calculation is for its best site. The 12 chances that H₂ or CH₄ reacts at a collision with a metal were 1.6 decades off, too high in 12, which passes (rev-vdW-DF2 was 1.0 decades off, too high in 10, and passes). The 43 full layers' densities were 27% off, which misses. On metals the outcome was right for 42 of 43 molecules that react on heating, and 18 of 27 that leave whole, which misses. Another 5 of its slowest cases hadn't ended. No rate was checked for a precursor of Mo, Ru or Hf, on a native oxide, or for any precursor on a layer. These are calculated steps on ideal slabs, and no forecast of whether or where a film grows, even where the methods agree. A rule that we built on such steps called 22 of 50 published cases of selective deposition rightly (44%), where always saying “no selectivity” gets 25."], "members": [{"member": "H₂ [hydrogen]", "note": "C₆H₆N* + H₂ → aniline + H*. Another proposed path, which might be lower, came to nothing in DFT. D3's coefficients for Mo switch near these structures, by a step of about 0.18 eV for each such atom, so HSE06-D3(BJ)'s values are less sure.", "r²SCAN+rVV10": 1.78, "rev-vdW-DF2": 1.78, "optB88-vdW": 1.8, "HSE06-D3(BJ)": 1.94}, {"member": "H₂O [water]", "note": "C₆H₆N* + H₂O → aniline + OH*. Its top is no saddle, but a structure on the way that stands in for one, so it's rough. An estimate of a top's vibrations is raised by 0.18 eV at 500 K, which is the median excess of the calculated ones in like losses. D3's coefficients for Mo switch near these structures, by a step of about 0.18 eV for each such atom, so HSE06-D3(BJ)'s values are less sure.", "r²SCAN+rVV10": 0.12, "rev-vdW-DF2": 0.16, "optB88-vdW": 0.16, "HSE06-D3(BJ)": 0.54}], "agreement": {"margin": 0.03, "all methods": {"on_each_member's_sign": {"agree": 2, "disagree": 0}, "on_each_pair's_order": {"agree": 1, "disagree": 0}}, "rev-vdW-DF2 against r²SCAN+rVV10": {"on_each_member's_sign": {"agree": 2, "disagree": 0}, "on_each_pair's_order": {"agree": 1, "disagree": 0}, "mean_difference": 0.02, "mean_absolute_difference_as_percent_of_the_mean_size": 2.1, "mean_absolute_difference_in_changes_between_members_as_percent_of_their_mean_size": 2.4}, "optB88-vdW against r²SCAN+rVV10": {"on_each_member's_sign": {"agree": 2, "disagree": 0}, "on_each_pair's_order": {"agree": 1, "disagree": 0}, "mean_difference": 0.03, "mean_absolute_difference_as_percent_of_the_mean_size": 3.2, "mean_absolute_difference_in_changes_between_members_as_percent_of_their_mean_size": 1.2}, "HSE06-D3(BJ) against r²SCAN+rVV10": {"on_each_member's_sign": {"agree": 2, "disagree": 0}, "on_each_pair's_order": {"agree": 1, "disagree": 0}, "mean_difference": 0.29, "mean_absolute_difference_as_percent_of_the_mean_size": 30.5, "mean_absolute_difference_in_changes_between_members_as_percent_of_their_mean_size": 15.7}}}, {"quantity": "the fastest reaction's barrier from the bound molecule, in eV", "methods_and_checks": ["Each member is the first loss from one small, full layer, of a molecule from its better-held half (or of the nearest pairs, for a disulfide). A molecule's going back as it came is left out of the losses by heat. Which sorts were searched depends on what lies near those molecules, such as a proton of the face's, so a difference between members may be their packings' doing. A lower path, or another reaction altogether, may exist. Plane-wave PAW DFT on slabs in the DFT code. Learned potentials proposed the structures, r²SCAN+rVV10 converged them, and any other method is a single point on those. Energies have no zero-point terms. The fastest of the searched reactions is taken for each member, by transition-state theory at 250 °C and 10 Pa, so its sort can change along the series. No rate can exceed the gas's collisions with a site. A star marks what is bound to the surface, and an amorphous face is one small patch, whose sites may not be typical. A product can fall back until its by-product leaves, or until a further step uses it up, which is assumed to take a second. An H atom that splits off an arriving molecule on a metal is assumed not to return. This method's transition states missed our check against measurements: r²SCAN+rVV10 put 18 of 19, mostly of small molecules on silicon and metals, lower against the gas than experiments do, and was off by 0.38 eV on average (76% of their mean size, or 3.7 decades in a rate at 250 °C), and rev-vdW-DF2 by 0.30 eV (59%). A second check judged r²SCAN+rVV10's mean errors by pass marks that we fixed beforehand. Its measurements are mostly of small molecules, and its desorptions mostly of weakly bound ones, near 200 K. The 55 free-energy barriers to desorption from metals were 22% off, mostly too high, which passes, but is no better than guessing one value for all (rev-vdW-DF2 was 30% off, mostly too low, and misses). Without Au and Ag r²SCAN+rVV10's error is 32%, which would miss. The 31 on bare oxides and graphite were 18% off, which passes (rev-vdW-DF2 was 29% off, and misses). The 20 prefactors of desorption were 1.5 decades off, mostly too high, which only just passes, but is no better than guessing one value for all. The 16 free-energy barriers to a first reaction on metals were 26% off, mostly too low, which misses (rev-vdW-DF2 was 26% off, mostly too low, and misses). The 14 free-energy barriers to a layer's decomposition on metals were 51% off, mostly too high, which misses, and is no better than guessing one value for all (rev-vdW-DF2 was 50% off, and misses). The worst was four times too high, in a perfect layer that left its fragments no free site, and 3 more layers gave no value. The 10 chances that a precursor reacts at a collision were 4.2 decades off, too high in 8, which misses, and is no better than guessing one value for all (rev-vdW-DF2 was 4.0 decades off, too high in 8, and misses). About half of those references are our estimates from the dose that saturates a face, whereas the calculation is for its best site. The 12 chances that H₂ or CH₄ reacts at a collision with a metal were 1.6 decades off, too high in 12, which passes (rev-vdW-DF2 was 1.0 decades off, too high in 10, and passes). The 43 full layers' densities were 27% off, which misses. On metals the outcome was right for 42 of 43 molecules that react on heating, and 18 of 27 that leave whole, which misses. Another 5 of its slowest cases hadn't ended. No rate was checked for a precursor of Mo, Ru or Hf, on a native oxide, or for any precursor on a layer. These are calculated steps on ideal slabs, and no forecast of whether or where a film grows, even where the methods agree. A rule that we built on such steps called 22 of 50 published cases of selective deposition rightly (44%), where always saying “no selectivity” gets 25."], "members": [{"member": "H₂ [hydrogen]", "note": "C₆H₆N* + H₂ → aniline + H*. Another proposed path, which might be lower, came to nothing in DFT. D3's coefficients for Mo switch near these structures, by a step of about 0.18 eV for each such atom, so HSE06-D3(BJ)'s values are less sure.", "r²SCAN+rVV10": 1.85, "rev-vdW-DF2": 1.85, "optB88-vdW": 1.89, "HSE06-D3(BJ)": 2.02}, {"member": "H₂O [water]", "note": "C₆H₆N* + H₂O → aniline + OH*. Its top is no saddle, but a structure on the way that stands in for one, so it's rough. An estimate of a top's vibrations is raised by 0.18 eV at 500 K, which is the median excess of the calculated ones in like losses. D3's coefficients for Mo switch near these structures, by a step of about 0.18 eV for each such atom, so HSE06-D3(BJ)'s values are less sure.", "r²SCAN+rVV10": 0.75, "rev-vdW-DF2": 0.6, "optB88-vdW": 0.69, "HSE06-D3(BJ)": 0.58}], "agreement": {"margin": 0.03, "all methods": {"on_each_member's_sign": {"agree": 2, "disagree": 0}, "on_each_pair's_order": {"agree": 1, "disagree": 0}}, "rev-vdW-DF2 against r²SCAN+rVV10": {"on_each_member's_sign": {"agree": 2, "disagree": 0}, "on_each_pair's_order": {"agree": 1, "disagree": 0}, "mean_difference": -0.075, "mean_absolute_difference_as_percent_of_the_mean_size": 5.8, "mean_absolute_difference_in_changes_between_members_as_percent_of_their_mean_size": 13.6}, "optB88-vdW against r²SCAN+rVV10": {"on_each_member's_sign": {"agree": 2, "disagree": 0}, "on_each_pair's_order": {"agree": 1, "disagree": 0}, "mean_difference": -0.01, "mean_absolute_difference_as_percent_of_the_mean_size": 3.8, "mean_absolute_difference_in_changes_between_members_as_percent_of_their_mean_size": 9.1}, "HSE06-D3(BJ) against r²SCAN+rVV10": {"on_each_member's_sign": {"agree": 2, "disagree": 0}, "on_each_pair's_order": {"agree": 1, "disagree": 0}, "mean_difference": 0.0, "mean_absolute_difference_as_percent_of_the_mean_size": 13.1, "mean_absolute_difference_in_changes_between_members_as_percent_of_their_mean_size": 30.9}}}, {"quantity": "the fastest reaction's effective free-energy barrier G at 250 °C and 10 Pa, in eV, such that its rate for a site is (kT/h) exp(−G/kT)", "methods_and_checks": ["Each member is the first loss from one small, full layer, of a molecule from its better-held half (or of the nearest pairs, for a disulfide). A molecule's going back as it came is left out of the losses by heat. Which sorts were searched depends on what lies near those molecules, such as a proton of the face's, so a difference between members may be their packings' doing. A lower path, or another reaction altogether, may exist. Plane-wave PAW DFT on slabs in the DFT code. Learned potentials proposed the structures, r²SCAN+rVV10 converged them, and any other method is a single point on those. Energies have no zero-point terms. The fastest of the searched reactions is taken for each member, by transition-state theory at 250 °C and 10 Pa, so its sort can change along the series. No rate can exceed the gas's collisions with a site. A star marks what is bound to the surface, and an amorphous face is one small patch, whose sites may not be typical. A product can fall back until its by-product leaves, or until a further step uses it up, which is assumed to take a second. An H atom that splits off an arriving molecule on a metal is assumed not to return. This method's transition states missed our check against measurements: r²SCAN+rVV10 put 18 of 19, mostly of small molecules on silicon and metals, lower against the gas than experiments do, and was off by 0.38 eV on average (76% of their mean size, or 3.7 decades in a rate at 250 °C), and rev-vdW-DF2 by 0.30 eV (59%). A second check judged r²SCAN+rVV10's mean errors by pass marks that we fixed beforehand. Its measurements are mostly of small molecules, and its desorptions mostly of weakly bound ones, near 200 K. The 55 free-energy barriers to desorption from metals were 22% off, mostly too high, which passes, but is no better than guessing one value for all (rev-vdW-DF2 was 30% off, mostly too low, and misses). Without Au and Ag r²SCAN+rVV10's error is 32%, which would miss. The 31 on bare oxides and graphite were 18% off, which passes (rev-vdW-DF2 was 29% off, and misses). The 20 prefactors of desorption were 1.5 decades off, mostly too high, which only just passes, but is no better than guessing one value for all. The 16 free-energy barriers to a first reaction on metals were 26% off, mostly too low, which misses (rev-vdW-DF2 was 26% off, mostly too low, and misses). The 14 free-energy barriers to a layer's decomposition on metals were 51% off, mostly too high, which misses, and is no better than guessing one value for all (rev-vdW-DF2 was 50% off, and misses). The worst was four times too high, in a perfect layer that left its fragments no free site, and 3 more layers gave no value. The 10 chances that a precursor reacts at a collision were 4.2 decades off, too high in 8, which misses, and is no better than guessing one value for all (rev-vdW-DF2 was 4.0 decades off, too high in 8, and misses). About half of those references are our estimates from the dose that saturates a face, whereas the calculation is for its best site. The 12 chances that H₂ or CH₄ reacts at a collision with a metal were 1.6 decades off, too high in 12, which passes (rev-vdW-DF2 was 1.0 decades off, too high in 10, and passes). The 43 full layers' densities were 27% off, which misses. On metals the outcome was right for 42 of 43 molecules that react on heating, and 18 of 27 that leave whole, which misses. Another 5 of its slowest cases hadn't ended. No rate was checked for a precursor of Mo, Ru or Hf, on a native oxide, or for any precursor on a layer. These are calculated steps on ideal slabs, and no forecast of whether or where a film grows, even where the methods agree. A rule that we built on such steps called 22 of 50 published cases of selective deposition rightly (44%), where always saying “no selectivity” gets 25."], "members": [{"member": "H₂ [hydrogen]", "note": "C₆H₆N* + H₂ → aniline + H*. Another proposed path, which might be lower, came to nothing in DFT. In r²SCAN+rVV10 that rate is 10^-14.9 s⁻¹. D3's coefficients for Mo switch near these structures, by a step of about 0.18 eV for each such atom, so HSE06-D3(BJ)'s values are less sure.", "r²SCAN+rVV10": 2.9, "rev-vdW-DF2": 2.9, "optB88-vdW": 2.92, "HSE06-D3(BJ)": 3.06}, {"member": "H₂O [water]", "note": "C₆H₆N* + H₂O → aniline + OH*. Its top is no saddle, but a structure on the way that stands in for one, so it's rough. An estimate of a top's vibrations is raised by 0.18 eV at 500 K, which is the median excess of the calculated ones in like losses. In r²SCAN+rVV10 that rate is 10^-0.6 s⁻¹. D3's coefficients for Mo switch near these structures, by a step of about 0.18 eV for each such atom, so HSE06-D3(BJ)'s values are less sure.", "r²SCAN+rVV10": 1.41, "rev-vdW-DF2": 1.44, "optB88-vdW": 1.44, "HSE06-D3(BJ)": 1.82}], "agreement": {"margin": 0.05, "all methods": {"on_each_member's_sign": {"agree": 2, "disagree": 0}, "on_each_pair's_order": {"agree": 1, "disagree": 0}}, "rev-vdW-DF2 against r²SCAN+rVV10": {"on_each_member's_sign": {"agree": 2, "disagree": 0}, "on_each_pair's_order": {"agree": 1, "disagree": 0}, "mean_difference": 0.015, "mean_absolute_difference_as_percent_of_the_mean_size": 0.7, "mean_absolute_difference_in_changes_between_members_as_percent_of_their_mean_size": 2.0}, "optB88-vdW against r²SCAN+rVV10": {"on_each_member's_sign": {"agree": 2, "disagree": 0}, "on_each_pair's_order": {"agree": 1, "disagree": 0}, "mean_difference": 0.025, "mean_absolute_difference_as_percent_of_the_mean_size": 1.2, "mean_absolute_difference_in_changes_between_members_as_percent_of_their_mean_size": 0.7}, "HSE06-D3(BJ) against r²SCAN+rVV10": {"on_each_member's_sign": {"agree": 2, "disagree": 0}, "on_each_pair's_order": {"agree": 1, "disagree": 0}, "mean_difference": 0.285, "mean_absolute_difference_as_percent_of_the_mean_size": 13.2, "mean_absolute_difference_in_changes_between_members_as_percent_of_their_mean_size": 16.8}}}]}